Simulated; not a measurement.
{"step": "Ru(C2H5)Cp(CO)* → Ru(C2H5)(CO)* + (Cp)*", "abbreviations": {"Cp": "cyclopentadienyl, C5H5"}, "face": "Ru(0001)", "about": "Part of a network of reactions for the thermal atomic layer deposition of Ru on itself. The slab was cut from the crystal at rev-vdW-DF2's lattice (a = 2.711, c = 4.276 Å), and is 6.4 Å thick, with its lowest 50% of atoms held. In rev-vdW-DF2's tests of this slab with Cl, CO and an adatom, a finer k-mesh than the energies' moved an energy of adsorption by up to 0.01 eV (0.5%), a wider cell (where the site was the same) by 0.01 eV (0.6%), and more held layers by 0.07 eV (3.3%), where the percentages are of those energies' mean size.", "method": "Plane-wave PAW DFT in our DFT code. rev-vdW-DF2 made the structures and vibrations, from starts that learned potentials proposed, and r²SCAN+rVV10, optB88-vdW and RPBE are single points on those structures. optB88-vdW is close kin to rev-vdW-DF2, so their agreement shows little, and RPBE has no dispersion, so it binds large fragments too weakly. A star marks what is adsorbed. Each fragment is alone in its cell on a clean face, where a film that grows is crowded and rough. Energies are electronic, with no zero-point energy unless they say so. The slab is Ru100, with its lowest 50 atoms held, in a cell of 1.59 nm² by 25 Å, with a dipole correction. Its k-mesh is 2×2 shifted for structures and 3×3 shifted for energies, which are extrapolated from a Gaussian smearing of 0.2 eV. Each energy had a search for lower electronic states. rev-vdW-DF2's also tested for a magnet, and the other methods have spin only where it found one. Wavenumbers are with the slab held still, so by the reduced mass the stretch of a bond to one of its atoms is too low, by up to about half where that atom is much the lighter. Reactants and products are each at their lowest found, and apart, from runs that aren't among those timed here. Atoms count as bonded within 1.22 times the sum of their covalent radii plus 0.1 Å, and hollows of different stacking aren't told apart.", "search": "The learned potential PET-MAD began 32 scans, and refined the lowest. Another learned potential climbed from 32 copies of the lowest tops. DFT tried 3 of the lowest paths, and a lower one may exist. Moves between sites and conformers are taken to be faster than the step. One calculator jumped between all these structures, which is the likely cause of any warning on its trajectory's energy.", "known_errors": ["Against 15 barriers of small molecules on Ru, Rh, Ir and NiAl, derived from measurements (three are those of functionals that match molecular beams, one of them RPBE), the mean absolute error was 0.41 eV (46% of the mean size) in rev-vdW-DF2, 0.50 (55%) in r²SCAN+rVV10, 0.35 (39%) in optB88-vdW and 0.16 (18%) in RPBE. On average rev-vdW-DF2 put the 7 from the gas 0.56 eV (77%) too low, the 5 splittings on the surface 0.29 eV (31%) too low and the 3 recombinations 0.28 eV (22%) too high. In rev-vdW-DF2, 29 differences between them of over 0.2 eV (0.87 on average) were 58% off, and 86% had the right sign. So rev-vdW-DF2 missed our pass mark (0.2 eV and 25%, with differences under 50% off and 85% right in sign). RPBE met it. Trends between faces are barely tested. No measured case had a halogen, a precursor or a large ligand, or was on Mo or a silicide.", "In all 26 whole reactions that were checked against tabulated enthalpies (of metal halides, carbonyls and RuO₄), all four methods put the way from the gaseous precursor to the film too far uphill, by a mean 1.6 to 1.9 eV a molecule (47% to 57% of the mean size). Their spread doesn't show this error, and how it's shared among the steps is unknown.", "A random 162 steps were searched again on PET-MAD alone, about three times as hard and from another seed. In rev-vdW-DF2 its top was over 0.1 eV lower (about 14% of a typical barrier) in 24, and that much higher in 11. Only 10 of the lower ones were converged saddles that lead to the products, and those were at most 0.5 eV lower.", "As a test of the program alone, VASP made r²SCAN+rVV10 single points on the same structures for 1099 steps of smaller fragments without spin. Its barriers differed from our DFT code's by a mean 0.004 eV (0.6% of their mean size), and by at most 0.03."], "outcome": "The top is a saddle that was converged on DFT's forces, with a negative curvature along its mode. DFT relaxations from its two sides gave the structures before and after it. Those could stop at 0.05 eV/Å, so either may be a shelf and no true minimum. It's the highest point of a path of several stages, not all of which DFT followed. The reactants are still whole on both sides of this saddle, so it only changes how they're bound. A further search went on from there towards the products, and its top lies 0.52 eV lower in rev-vdW-DF2.", "rates": {"about": "By transition-state theory, at kT/h over the highest in free energy of the top and the two sides, with no tunnelling, diffusion or count of equivalent paths. Where two fragments meet, a constant is per site, and is to be multiplied by both coverages. The adsorbate's atoms vibrate harmonically on a rigid slab, with imaginary modes and those under 50 cm⁻¹ raised to that, which understates the entropy of what is loosely bound.", "°C": [200, 300, 400], "backward": {"rev-vdW-DF2_zero_point_change_to_the_top_eV": -0.02, "rev-vdW-DF2_prefactor_over_the_top_at_300_°C_per_s": "1.5e+12", "log10_rate_constant_per_s": {"rev-vdW-DF2": [-1.3, 1.1, 2.7], "r²SCAN+rVV10": [-2.3, 0.2, 2.0], "optB88-vdW": [0.0, 2.1, 3.6], "RPBE": [-1.6, 0.8, 2.5], "range": [2.3, 1.9, 1.6], "range_without_RPBE": [2.3, 1.9, 1.6]}}}, "in_rev-vdW-DF2": {"apart": {"Ru(C2H5)Cp(CO)*": "Ru to 3 Ru; C to 1 Ru; H to 1 Ru; C to 2 Ru; O to 1 Ru", "Ru(C2H5)(CO)*": "Ru to 4 Ru; C to 3 Ru; O to 1 Ru", "(Cp)*": "C to 1 Ru (×5)"}, "along_the_path": {"before": {"parting_Ru1–C11_Å": 2.23, "bonded": "Ru to 3 Ru; C to 1 Ru; H to 1 Ru; C to 2 Ru; O to 1 Ru"}, "top": {"eV_against_the_top_on_the_structures_mesh": 0.0, "parting_Ru1–C11_Å": 2.18, "bonded": "Ru to 3 Ru; C to 1 Ru (×2); H to 1 Ru; C to 2 Ru; O to 1 Ru"}, "after": {"eV_against_the_top_on_the_structures_mesh": -0.51, "parting_Ru1–C11_Å": 2.24, "bonded": "Ru to 3 Ru; C to 1 Ru (×2); C to 3 Ru (×2); H to 1 Ru; O to 1 Ru"}}, "at_the_top": {"bonds_to_the_slab_Å": {"Ru1–Ru(s)": [2.48, 2.68, 2.95], "C15–Ru(s)": [2.38], "C17–Ru(s)": [2.35], "H18–Ru(s)": [2.0], "C19–Ru(s)": [2.06, 2.46], "O20–Ru(s)": [2.28]}, "own_bonds_Å": {"Ru1–C2": 2.12, "C2–C5": 1.52, "Ru1–C9": 2.52, "Ru1–C11": 2.18, "C9–C11": 1.43, "Ru1–C13": 2.23, "C11–C13": 1.44, "C13–C15": 1.45, "C9–C17": 1.42, "C15–C17": 1.46, "Ru1–C19": 1.95, "C19–O20": 1.23}, "bader_charge_e": -0.48, "bader_charges_e": {"Ru1": 0.53, "C2": -0.14, "C5": 0.02, "C9": -0.08, "C11": -0.12, "C13": -0.11, "C15": -0.16, "C17": -0.15, "C19": 0.5, "O20": -1.09}, "work_function_eV": {"clean": 5.29, "with_it": 4.55}, "d_band_centre_of_the_bonded_atoms_when_clean_eV": -1.46, "largest_move_of_a_slab_atom_Å": 0.08, "wavenumbers_cm-1": "68i 52 71 80 92 111 132 134 147 156 194 218 232 250 274 319 354 426 453 479 499 565 607 640 756 783 786 801 847 864 872 909 945 968 1002 1004 1035 1053 1132 1186 1199 1266 1305 1341 1345 1370 1387 1393 1418 1496 2552 2805 2890 2921 2934 2950 3001 3119 3130 3137", "structure_Å": "Ru1 0.00 0.00 2.15; C2 1.40 -1.24 3.15; H3 2.36 -1.26 2.61; H4 1.59 -0.68 4.09; C5 0.93 -2.65 3.42; H6 0.71 -3.20 2.48; H7 0.01 -2.71 4.04; H8 1.72 -3.23 3.94; C9 -2.08 -1.00 3.15; H10 -2.18 -2.08 3.29; C11 -1.25 -0.12 3.92; H12 -0.69 -0.40 4.82; C13 -1.41 1.20 3.40; H14 -1.02 2.12 3.84; C15 -2.46 1.16 2.39; H16 -3.13 2.02 2.24; C17 -2.88 -0.22 2.26; H18 -3.94 -0.53 2.01; C19 1.56 1.10 1.75; O20 2.63 1.49 2.23; Ru(s) -0.80 -0.83 -0.05; Ru(s) 1.88 -0.83 0.03; Ru(s) 0.53 1.58 0.04; Ru(s) -2.15 1.55 0.07; Ru(s) -3.51 -0.80 0.07; Ru(s) 3.28 1.57 0.04"}}, "notes": ["Whatever has over nine atoms other than H is in a wider cell than the rest. Each energy is taken against its own cell's clean slab."], "run_times": ["a search for a fragment's poses with the learned potential PET-MAD (120 atoms): 453 s on 16 vCPUs (AMD EPYC).", "a search for a step's saddles with the learned potential PET-MAD, 3 runs (120 atoms): 2,286 to 3,006 s each on 16 vCPUs (AMD EPYC).", "rev-vdW-DF2 search for a saddle and its ends in our DFT code, with the learned potential PET-MAD choosing the steps, 2 runs (120 atoms): 3,097 to 8,244 s each on 16 vCPUs (AMD EPYC).", "rev-vdW-DF2 relaxation of a slab in our DFT code (100 atoms): 82 s on 16 vCPUs (AMD EPYC).", "rev-vdW-DF2 single point on a slab in our DFT code, with a search for lower electronic states, 3 runs (100 to 120 atoms): 47 to 1,227 s each on 16 vCPUs (AMD EPYC, Intel Xeon).", "r²SCAN+rVV10 single point on a slab in our DFT code, with a search for lower electronic states, 2 runs (100 to 120 atoms): 266 to 420 s each on 16 vCPUs (AMD EPYC).", "optB88-vdW single point on a slab in our DFT code, with a search for lower electronic states, 2 runs (100 to 120 atoms): 78 to 141 s each on 16 vCPUs (AMD EPYC).", "RPBE single point on a slab in our DFT code, with a search for lower electronic states, 2 runs (100 to 120 atoms): 54 to 93 s each on 16 vCPUs (AMD EPYC).", "searches for saddles and their ends with a learned potential, and not DFT (120 atoms): 30 s on one shared H100.", "rev-vdW-DF2 force constants of an adsorbate by finite differences in our DFT code, 4 runs (120 atoms): 1,029 to 1,536 s each on 16 vCPUs (AMD EPYC)."]}